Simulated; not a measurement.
{"formula": "SrTeSe2", "space_group": "Pmn2_1", "property": "piezoelectric response", "method": {"name": "r²SCAN+rVV10, from the Berry phases and stresses of strained cells, the Born charges and the vibrations at Γ, at 0 K, with the response to a field in r²SCAN", "program": "dft", "known_error": "In our tests of r²SCAN on three crystals like wurtzite, d₃₃ was 2 to 20% from the measured one, and a soft crystal's coefficients, or those whose electrons' and atoms' parts largely cancel, can be much further off."}, "notes": ["The coefficients are the independent ones of one domain, in Voigt's notation, with x along a and y in the plane of a and b. e is for a held strain, and d for a free crystal. Both change sign in the inverted crystal.", "The values leave out spin–orbit coupling.", "The remaining notes are on the crystal's structure and ground state.", "Without spin–orbit coupling, a narrow gap in r²SCAN+rVV10 of a compound of Sb, Te, Hg or Tl can be too wide as well as too narrow."], "structure": {"cell": {"a": 7.893, "b": 4.602, "c": 6.924}, "sites": [["Sr", "2a", 0, 0.2269, 0], ["Te", "2a", 0, 0.5835, 0.4159], ["Se", "4b", 0.2365, 0.7428, 0.1664]], "relaxed_in": "r²SCAN+rVV10", "starting_structure": "a calculated one from the Alexandria database"}, "values": {"largest_longitudinal_e_C_per_m2": 1.18, "largest_longitudinal_d_pC_per_N": 19.5, "largest_shear_d_pC_per_N": 40.1, "size_of_hydrostatic_d_pC_per_N": 21.5, "largest_longitudinal_g_mV_m_per_N": 88.0, "largest_thickness_coupling_k2_percent": 9.6, "largest_shear_thickness_coupling_k2_percent": 5.9, "largest_clamped_film_e31f_C_per_m2": 1.15, "largest_harvesting_figure_GPa": 6.1, "e_C_per_m2": {"e15": -0.56, "e24": 0.11, "e31": -1.6, "e32": -0.27, "e33": -0.57}, "d_pC_per_N": {"d15": -21.7, "d24": 11.7, "d31": -34.0, "d32": 0.6, "d33": 12.0}, "elastic_constants_GPa": {"C11": 58.0, "C12": 15.5, "C13": 30.9, "C22": 36.6, "C23": 19.7, "C33": 39.5, "C44": 9.2, "C55": 26.0, "C66": 12.0}}, "ground_state": {"method": "r²SCAN+rVV10", "program": "dft", "energy_above_hull_meV_per_atom": 71, "magnetic_order": "none"}, "notes_on_the_results": {"notes": ["The longitudinal e is largest in size along (x, y, z) = (0.76, 0.00, 0.65), at −1.18 C/m². Of that, +0.22 comes from the electrons with the atoms held, and −1.40 from the atoms' shifts, to which the vibration at 152 cm⁻¹ (59% Se, 22% Sr and 20% Te, by kinetic energy) gives −0.72.", "A plate's most nearly longitudinal thickness vibration has a coupling k² of up to 9.6%, with the plate's normal along (x, y, z) = (0.70, 0.00, 0.71). Along it, the static permittivity with the cell held is 22.9, and the stiffness against stretching is 66 GPa. A shear thickness vibration's k² is up to 5.9%, with the normal along a. Its motion is along (x, y, z) = (0.00, 0.00, 1.00), with an e of 0.56 C/m² in size and a stiffness at zero field of 26.0 GPa. The static permittivity along that normal is 22.2.", "In a film that its substrate holds in the plane, the transverse coefficient e₃₁,f, which is the charge on its faces for a stretch in the plane, is up to 1.15 C/m² in size, with the film's normal along c. With that normal, e₃₁,f is −1.15 C/m² for a stretch along (x, y, z) = (1.00, 0.00, 0.00), against +0.01 for one across that. Of the −1.15, −0.23 comes from the electrons with the atoms held, and −0.92 from the atoms' shifts, to which the vibration at 125 cm⁻¹ (60% Sr and 35% Se, by kinetic energy) gives −0.51. The harvesting figure e₃₁,f²/ε is up to 6.1 GPa, with the normal along c, where the film's relative permittivity is 24.4.", "In size, the largest longitudinal d is 19.5 pC/N, along (x, y, z) = (0.85, 0.00, 0.52). The largest voltage coefficient g of a plate with electrodes on its faces, which is d over the free crystal's permittivity, both along its normal, is 88.0 mV m/N, along (x, y, z) = (0.86, 0.00, 0.50). The largest shear coefficient of any cut is 40.1 pC/N in size, with the field along (x, y, z) = (0.53, 0.00, 0.85), and the shear in a plane that contains the field. The hydrostatic coefficient, which is the polarisation that an equal pressure on all sides gives, is 21.5 pC/N in size. For a field along the polar axis, in whichever sense gives the larger result, the least of the three principal strain coefficients is −12.0 pC/N."]}, "run_times": {"this_property": ["r²SCAN+rVV10 finite-difference Γ-point phonons with their ground state (8 atoms, 90 k-points): 92 s on 16 vCPUs (Intel Xeon).", "r²SCAN DFPT permittivity and Born charges with their ground state (8 atoms, 90 k-points, further k-points of its own for the field's response): 40 s on 16 vCPUs (Intel Xeon).", "r²SCAN+rVV10 single point with Berry-phase polarisation, 7 runs (8 atoms, 175 k-points): 11 to 22 s each on 4 vCPUs (AMD EPYC), summing to 2.1 min.", "Together these used 44 vCPU-minutes."]}}